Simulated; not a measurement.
{"formula": "Rb2LiCrS4", "space_group": "Fddd", "property": "magnetic ground state among collinear orders", "method": {"name": "r²SCAN+rVV10", "program": "dft", "known_error": "On metals of V to Ni other than oxides and halides in our tests, it told rightly whether a magnet has a net moment or is an antiferromagnet in 82 of 96, made strong magnets' net moments 14% too large on average, and gave moments to 13 of 22 that have no magnetic order. Its competing phases and elements may have used any of our builds. Put on one zero, their energies agreed within 0.13 meV per atom in nine of ten, but about one magnetic run in fifty ended in another state."}, "notes": ["The moments are spins alone, and a site's is that within a sphere whose radius is about 0.4 of its atom's shortest bond.", "The polarisation is averaged over about 0.1 eV.", "Without a U, r²SCAN+rVV10 can turn an insulating sulfide or selenide with moments into a metal, as r²SCAN did GaV₄S₈ in our tests, though most such metals had no gap in HSE06 either.", "r²SCAN+rVV10 can give a metal moments that are too large, or that the real one lacks, and can choose the wrong order."], "caution": "Some of these results are doubtful; see the notes after them.", "structure": {"origin_choice": 2, "cell": {"a": 5.665, "b": 12.78, "c": 23.276}, "sites": [["Rb", "16g", 0.125, 0.125, 0.3013], ["Li", "8a", 0.125, 0.125, 0.125], ["Cr", "8b", 0.125, 0.125, 0.625], ["S", "32h", 0.094, 0.2791, 0.8229]], "relaxed_in": "r²SCAN+rVV10", "starting_structure": "a calculated one from the Alexandria database"}, "values": {"magnetic_order": "ferromagnetic", "kind_of_order_is_decided_in_this_method": true, "net_moment_μB_per_formula_unit": 1.0, "magnetisation_T": 0.055, "site_moments_μB": {"Cr": 1.11, "S": -0.05}, "spin_polarisation_at_fermi_level_percent": 100, "whole_band_gap_of_the_insulating_spin_eV": 2.03, "list_of_orders": [{"order": "parallel spins", "energy_meV_per_magnetic_atom": 0}, {"order": "spins opposed in none of the Cr–Cr pairs at 5.66 Å, half at 6.79 Å and none at 6.99 Å", "energy_meV_per_magnetic_atom": 7.2}, {"order": "spins opposed in none of the Cr–Cr pairs at 5.66 Å, 1/4 at 6.79 Å and half at 6.99 Å", "energy_meV_per_magnetic_atom": 9.4}, {"order": "spins opposed in all of the Cr–Cr pairs at 5.66 Å, 1/4 at 6.79 Å and half at 6.99 Å", "energy_meV_per_magnetic_atom": 12.9}]}, "ground_state": {"method": "r²SCAN+rVV10", "program": "dft", "energy_above_hull_meV_per_atom": 89}, "notes_on_the_results": {"notes": ["By their coarse meshes of k-points, the list's energies can be several meV off.", "This is the lowest state found from 13 collinear starts. The list's distances and energies, per Cr, are from rougher runs with fewer k-points, on the structure relaxed from parallel spins. With the full k-points, and relaxed only where that promised a gain, the best other state lies 7.2 meV per Cr higher. The list leaves out further states, from +13.1 up.", "It is a half-metal, with its gap in the minority spin."]}}